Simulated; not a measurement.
{"formula": "Cu2CdGeTeSe3", "space_group": "Cm", "property": "Bader charges", "method": {"name": "r²SCAN+rVV10, with Bader's analysis of the density", "program": "our DFT code", "known_error": "In our tests on over 100 crystals, our DFT code's and VASP's mean charges of an element differed by 0.01 e in the median, and by about 0.3 e at most, in perchlorates, where our DFT code's match a calculation with all the electrons."}, "notes": ["A Bader charge is not an oxidation state: in a salt it's usually smaller, and in an alloy it also counts how the atoms share the space.", "Our own script averages the atoms' charges, and gives any maximum of the density on a bond between two like atoms of a non-metal or metalloid to those atoms.", "The values leave out spin–orbit coupling.", "The remaining notes are on the crystal's structure and ground state.", "The ground state's two gaps alone don't show whether spin–orbit coupling has inverted the bands.", "r²SCAN+rVV10 puts Cu's and Ag's filled d levels too high, so such a compound's gap is typically 0.6 to 1.1 eV too narrow, and can close."], "values": {"mean_charges_e": {"Cu": 0.37, "Cd": 0.74, "Ge": 0.82, "Te": -0.34, "Se": -0.65}, "mean_basin_volumes_Å3": {"Cu": 15.6, "Cd": 21.9, "Ge": 17.7, "Te": 35.1, "Se": 28.8}}, "structure": {"cell": {"a": 8.291, "b": 8.261, "c": 6.935, "beta": 125.91}, "sites": [["Cu", "4b", 0, 0.2365, 0], ["Cd", "2a", 0.4922, 0, 0.4748], ["Ge", "2a", 0.9781, 0, 0.4823], ["Te", "2a", 0.3634, 0, 0.7678], ["Se", "2a", 0.8869, 0, 0.7536], ["Se", "4b", 0.3545, 0.2704, 0.2156]], "relaxed_in": "r²SCAN+rVV10", "starting_structure": "a calculated one from the Open Quantum Materials Database"}, "ground_state": {"method": "r²SCAN+rVV10", "program": "our DFT code", "energy_above_hull_meV_per_atom": 17, "magnetic_order": "none"}, "run_times": {"this_property": ["Our DFT code, r²SCAN+rVV10 single point with Bader charges (8 atoms, 200 k-points): 30 s on 4 vCPUs (AMD EPYC)."]}}